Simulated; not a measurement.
{"formula": "Y2Sc2Si2C", "space_group": "I4/mmm", "property": "band gap", "method": {"name": "HSE06, without phonons or spin–orbit coupling", "program": "dft", "known_error": "In our tests HSE06 closed several narrow gaps, of up to 0.3 eV, and an optical one of 0.75 eV. A zero can also be false where the real crystal has a lower symmetry."}, "structure": {"cell": {"a": 4.381, "c": 14.994}, "sites": [["Y", "4e", 0, 0, 0.1658], ["Sc", "4c", 0, 0.5, 0], ["Si", "4e", 0, 0, 0.3677], ["C", "2a", 0, 0, 0]], "relaxed_in": "r²SCAN", "starting_structure": "a calculated one from the Alexandria database"}, "values": {"band_gap_eV": 0.0}, "ground_state": {"method": "r²SCAN", "program": "dft", "energy_above_hull_meV_per_atom": 0, "band_gap_eV": 0.0, "magnetic_order": "none"}, "notes_on_the_results": {"notes": ["The valence and conduction bands overlap, by at least 0.25 eV."]}, "run_times": {"this_property": ["HSE06 single point with band energies (7 atoms, 147 k-points, bands at 10 k-points): 2.3 min on 16 vCPUs (AMD EPYC)."]}}